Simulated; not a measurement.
{"formula": "Tl2Hg3S4", "space_group": "C2/c", "property": "an insulator's quasiparticle gap, as photoemission measures it", "method": {"name": "G₀W₀, starting from the crystal as relaxed in r²SCAN+rVV10", "program": "dft", "settings": {"start": "PBE"}, "as_run": ["G₀W₀ from PBE, by the DFT code, on the structure that r²SCAN+rVV10 relaxed in the DFT code, with the screening's full dependence on frequency and without spin–orbit coupling or phonons."], "by_quantity": ["band gap, least direct gap: G₀W₀ from PBE"], "in_general": "One step of many-body perturbation theory corrects a starting functional's band edges for screened exchange and correlation. Excitons, phonons and spin–orbit coupling, which usually lower absorption edges, are left out. Started from r²SCAN it averaged 0.1 eV above 24 simple solids' measured gaps, and started from HSE06 0.3, scattering by 0.2. From r²SCAN, shallow filled d levels left gaps too narrow, by 1.4 eV in CuCl and 0.5 in ZnO, probably partly because our basis is incomplete. The DFT code calculates the quasiparticle levels. Our own scripts extrapolate them in plane waves and k-points, interpolate the corrections onto the crystal's denser bands, and for heavy atoms may estimate spin–orbit coupling from its effect in r²SCAN.", "caveats": ["One step of GW depends on its start. From PBE it usually leaves gaps too narrow, most with shallow filled d levels, or where it more than doubles PBE's gap."]}, "notes": ["G₀W₀ from PBE, by the DFT code, on the structure that r²SCAN+rVV10 relaxed in the DFT code, with the screening's full dependence on frequency and without spin–orbit coupling or phonons."], "caution": "Some of these results are doubtful; see the notes after them.", "structure": {"cell": {"a": 11.538, "b": 6.734, "c": 12.999, "beta": 114.91}, "sites": [["Tl", "8f", 0.1744, 0.0786, 0.0499], ["Hg", "4e", 0, 0.125, 0.25], ["Hg", "8f", 0.059, 0.3869, 0.6527], ["S", "8f", 0.0888, 0.3516, 0.4265], ["S", "8f", 0.1804, 0.1117, 0.7556]], "relaxed_in": "r²SCAN+rVV10", "starting_structure": "a measured one from the Crystallography Open Database"}, "values": {"band_gap_by_G₀W₀_from_PBE_in_eV": 2.26, "least_direct_gap_by_G₀W₀_from_PBE_in_eV": 2.42, "excess_of_the_least_direct_gap_over_the_band_gap_by_G₀W₀_from_PBE_in_eV": 0.17}, "notes_on_the_results": {"notes": ["Band gap by G₀W₀: 2.26 eV, indirect, from the zone-boundary point k = (0.5, 0.5, 0) to Γ. The least direct gap is 2.42 eV, at the zone-boundary point k = (0.5, 0.5, 0). Here k is in the reciprocal axes of the conventional cell.", "In PBE, G₀W₀'s two edge states lie 1.51 eV apart. The quasiparticles' weights Z are 0.74 at the top and 0.78 at the bottom.", "Convergence: 15 k-points, with the screening and the empty bands cut off at 100 eV, give an unconverged 2.22 eV. Extrapolating the mesh, from 4 and 15 points, changes that by +0.01 eV. Extrapolating the basis, by runs with harder PAW files and cutoffs of up to 260 eV on a coarser mesh, and by a remainder that is fitted to higher cutoffs in small cells, changes it by +0.02 eV. An edge lies between the mesh's points, where the correction is interpolated. The numerical error is about ±0.06 eV, mostly from the basis.", "Spin–orbit coupling changes r²SCAN's gap by under 0.02 eV."], "on_the_method": {"caveats": ["An edge lies between the mesh's points, where the correction is interpolated. The numerical error is about ±0.06 eV, mostly from the basis."], "uncertainty_of_the_calculation": {"band gap": "0.06 eV"}}}, "run_times": {"this_calculation": ["G₀W₀@PBE quasiparticle energies with their ground state (18 atoms, 4 k-points, 1,150 bands, 100 eV screening cutoff): 2.8 min on 4 vCPUs (AMD EPYC).", "G₀W₀@PBE quasiparticle energies with their ground state, 3 runs (18 atoms): from 2.4 min (4 k-points, 1,245 bands, 105 eV screening cutoff) to 7.8 min (4 k-points, 2,330 bands, 165 eV screening cutoff) on 16 vCPUs (AMD EPYC), summing to 17 min.", "G₀W₀@PBE quasiparticle energies with their ground state (18 atoms, 4 k-points, 4,486 bands, 260 eV screening cutoff): 19 min on 60 vCPUs (AMD EPYC).", "r²SCAN+rVV10 single point with band energies (18 atoms, 24 k-points, bands at 3 k-points): 12 s on 4 vCPUs (Intel Xeon 6975P-C).", "r²SCAN single point, 2 runs (18 atoms): 11 s (24 k-points) and 25 s (96 k-points) on 4 vCPUs (Intel Xeon 6975P-C).", "r²SCAN single point with band energies, 5 runs (18 atoms, 24 k-points): from 7 s (bands at 2 k-points) to 27 s (bands at 17 k-points) on 4 vCPUs, summing to 96 s.", "r²SCAN+SOC single point with band energies (18 atoms, 24 k-points, with a search for the band edges over many further k-points): 4 s on one H100 GPU.", "Together these used 24 vCPU-hours and 4 s of an H100."]}}